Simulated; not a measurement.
{"formula": "LiCoRuF6", "space_group": "P-31c", "property": "effective masses", "method": {"name": "r²SCAN+U without spin–orbit coupling or phonons, as the bare bands' conductivity masses, averaged over each edge's carriers at 300 K", "program": "The DFT code and BoltzTraP2 26.3.1"}, "notes": ["A carrier's mass is the harmonic mean over directions.", "The distance to the next band is the least at one k-point, among the states within 0.1 eV of the edge.", "A density-of-states mass is that of one band with both spins which would hold as many carriers.", "The moments are held in their order, which a real crystal may have lost at 300 K. Another order, even of nearly the same energy, can halve or double a heavy mass.", "Values are capped at 50 mₑ. A heavier mass is only rough, and the interpolation's noise can make it far too light.", "These masses can depend strongly on the U, and with the same U two codes differed by a quarter in one of our tests. Real carriers in such a crystal may hop as small polarons, which are left out.", "The remaining notes are on the crystal's structure and ground state.", "r²SCAN+U can choose the wrong magnetic order, or give one to a crystal that really has none."], "caution": "Some of these results are doubtful; see the notes after them.", "values": {"electron_mass_mₑ": 17, "electron_masses_by_direction_mₑ": {"in the ab plane": "over 50", "along c": 7.1}, "electron_density_of_states_mass_mₑ": 8.8, "effective_density_of_conduction_states_at_300_K_per_cm3": 6.5e+20, "conduction_bottom_at": "Γ", "distance_to_the_next_conduction_band_of_its_spin_eV": 0.0, "distance_to_the_conduction_bottom_of_the_other_spin_eV": 1.29, "hole_mass_mₑ": 20, "hole_masses_by_direction_mₑ": {"in the ab plane": 15, "along c": "over 50"}, "hole_density_of_states_mass_mₑ": 20, "effective_density_of_valence_states_at_300_K_per_cm3": 2.3e+21, "valence_top_at": "Γ", "distance_to_the_next_valence_band_of_its_spin_eV": 0.0, "distance_to_the_valence_top_of_the_other_spin_eV": 0.29}, "structure": {"cell": {"a": 5.064, "c": 8.819}, "sites": [["Li", "2c", "1/3", "2/3", 0.25], ["Co", "2d", "2/3", "1/3", 0.25], ["Ru", "2b", 0, 0, 0], ["F", "12i", 0.0062, 0.3324, 0.1277]], "relaxed_in": "r²SCAN+U (U = 2.3 eV on Co)", "starting_structure": "a calculated one from the Alexandria database"}, "ground_state": {"method": "r²SCAN+U", "program": "dft", "energy_above_hull_meV_per_atom": 34, "magnetic_order": "ferromagnetic", "kind_of_order_is_decided_in_this_method": false}, "notes_on_the_results": {"notes": ["Electrons, whose edge lies at Γ: 53 mₑ in the ab plane and 7.14 along c, with a harmonic mean of 16.9. Their density-of-states mass, that of one band with both spins which would hold as many carriers as all their valleys do, is 8.80 mₑ. At the edge's own wavevector, the next band of its spin lies 0.15 eV higher. Among the states within 0.1 eV of the edge, that vertical distance falls to zero. The other spin's edge lies about 1.29 eV higher.", "Holes, whose edge lies at Γ: 14.8 mₑ in the ab plane and 58 along c, with a harmonic mean of 19.7. Their density-of-states mass, that of one band with both spins which would hold as many carriers as all their valleys do, is 20.5 mₑ. Two bands of one spin meet at the edge, to within 5 meV. The other spin's edge lies about 0.29 eV lower.", "The gap of these bands, 0.82 eV, is well under HSE06's, 2.65, but HSE06 can overstate the gaps of such compounds, so either may be the nearer.", "The remaining notes are on the crystal's structure and ground state.", "The magnetic order is undecided, since the lowest states are too close to rank with confidence.", "The crystal has moments on Ru, which has no U, and in our tests on such compounds the gap in r²SCAN+U was typically a third of HSE06's.", "The ground state leaves out spin–orbit coupling, which is strong on Ru, and can change or remove the moments, and with them the order and any gap."], "on_the_method": {"known_error": "We have no test on magnets or on bands as narrow as its electrons' and holes', whose masses depend strongly on the functional and the U, and whose real carriers often hop as small polarons."}}, "run_times": {"this_property": ["r²SCAN+U single point with band energies, 5 runs (18 atoms, 294 k-points, spin-polarised): from 15 s (bands at 1 k-point) to 81 s (bands at 320 k-points) on 16 vCPUs (Intel Xeon), summing to 3.0 min.", "BoltzTraP2, band interpolation and Boltzmann transport (18 atoms, 10 bands, 78 irreducible k-points): 7 s on 4 vCPUs (AMD EPYC).", "Together these used 49 vCPU-minutes."]}}